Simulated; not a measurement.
{"formula": "Sc2ZrZn", "space_group": "Imm2", "property": "optical response and colour of a metal", "method": {"name": "r²SCAN", "program": "dft", "known_error": "In our tests on 21 metals, its reflectance near 633 nm missed the measured one by 4 percentage points in the median, but by 19 to 28 in copper, TiN and AuAl₂, and in an earlier test by 38 in VN."}, "notes": ["The spectrum is that of independent particles, without local fields or spin–orbit coupling. The free electrons' damping isn't calculated, but taken as 0.1 eV. The transitions between bands are smeared by 0.1 eV, and their lifetimes, which would smooth peaks and dips, are left out.", "A reflectance is a flat surface's at normal incidence, and the colour is that of its mirror reflection in daylight. They and ε are means over polarisations. The film is free-standing and has that mean ε, and the sunlight is AM1.5G. The sphere is far smaller than the wavelength, and a value for a range is a mean over photon energy.", "The lowest plasmon is taken as the first energy at which ε₁ rises through zero with an ε₂ under 2, or under 5 if that zero is sharp. The strongest peak of energy loss can lie far higher. Over 8 eV ε₁ often grazes zero, so the plasmon can be many eV wide, and another zero could have counted. Its energy hasn't been tested against measurement."], "structure": {"cell": {"a": 3.401, "b": 4.803, "c": 10.412}, "sites": [["Sc", "2a", 0, 0, 0], ["Sc", "2b", 0, 0.5, 0.2129], ["Zr", "2a", 0, 0, 0.43], ["Zn", "2b", 0, 0.5, 0.7118]], "relaxed_in": "r²SCAN", "starting_structure": "a calculated one from the Alexandria database"}, "values": {"unscreened_plasma_energy_of_free_electrons_eV": 3.27, "least_unscreened_plasma_energy_over_polarisations_eV": 2.64, "polarisation_of_plasmon_and_onset": "along a", "lowest_plasmon_eV": 14.05, "interband_onset_eV": null, "reflectance_percent": {"450 nm": 55, "550 nm": 53, "633 nm": 54, "650 nm": 55}, "permittivity_at_633_nm": {"ε1": 0.44, "ε2": 21}, "interband_ε2": {"0.5 eV": 64, "0.75 eV": 40, "1 eV": 33, "1.25 eV": 21, "1.5 eV": 23, "2 eV": 20, "3 eV": 13, "5 eV": 5.5}, "colour_CIELAB": {"L*": 79, "a*": 0, "b*": -1, "C*": 1}, "sunlight_absorbed_by_an_opaque_piece_percent": 43, "daylight_through_a_10_nm_film_percent": 22, "width_of_hyperbolic_range_eV": 0.0, "absorption_of_a_small_sphere_in_water_um2_per_um3": {"400 to 700 nm": 16, "700 to 1350 nm": 5.7}, "mean_interband_ε2_from_800_to_2500_nm": 33}, "ground_state": {"method": "r²SCAN", "program": "dft", "energy_above_hull_meV_per_atom": 76, "magnetic_order": "none"}, "notes_on_the_results": {"notes": ["The free electrons' plasma energy is 3.27 eV (4.1 along a, 2.9 along b and 2.6 along c). The plasmon is given for light polarised along a, where the crystal conducts best. That polarisation's ε₁ first rises through zero at 0.82 eV, but with an ε₂ of 30 that is too damped to count as a plasmon. The lowest zero that is sharp, or has little loss, is the plasmon at 14.05 eV.", "Up to 8 eV, the mean ε₂ of the transitions between bands has a local peak of 6.0 at 6.4 eV. For light polarised along a, the ε₂ of the transitions between bands is already over 1 at 0.3 eV, the lowest energy that is looked at, so no onset is given. A clear window, in which it stays under 1 just above the plasmon, is looked for only where the plasmon lies under 5 eV.", "At 633 nm, by axis, ε is 0.65 + 20i along a, 3.4 + 25i along b and −2.8 + 17i along c.", "The absorption of a small sphere of it in water has no strong, clear peak between 0.5 and 5 eV, but rises to 90 μm² per μm³ by 5 eV. The sphere's plasmon needs ε₁ near −3.5 and a small ε₂.", "From 1.47 eV to 2.37 eV, ε₁ is negative for one polarisation and positive for another, and that is the widest of several such stretches. But to count as hyperbolic it has to be larger in size than ε₂ in both, and no such range is 0.05 eV wide. Within that stretch it comes nearest at 1.86 eV, where ε is 0.19 + 21i along a, 4.3 + 25i along b and −3.2 + 18i along c."]}, "run_times": {"this_property": ["r²SCAN single point with independent-particle optics (4 atoms, 648 k-points, 324-point k-mesh for the optics, 64 bands, k·p interpolation between the k-points): 48 s on 4 vCPUs (Intel Xeon)."]}}